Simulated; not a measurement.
{"formula": "LiRh2Si", "space_group": "Fm-3m", "property": "optical response and colour of a metal", "method": {"name": "r²SCAN", "program": "dft", "known_error": "In our tests on 21 metals, its reflectance near 633 nm missed the measured one by 4 percentage points in the median, but by 19 to 28 in copper, TiN and AuAl₂, and in an earlier test by 38 in VN."}, "notes": ["The spectrum is that of independent particles, without local fields or spin–orbit coupling. The free electrons' damping isn't calculated, but taken as 0.1 eV. The transitions between bands are smeared by 0.1 eV, and their lifetimes, which would smooth peaks and dips, are left out.", "A reflectance is a flat surface's at normal incidence, and the colour is that of its mirror reflection in daylight. They and ε are means over polarisations. The film is free-standing and has that mean ε, and the sunlight is AM1.5G. The sphere is far smaller than the wavelength, and a value for a range is a mean over photon energy. The dip is the lowest clear local minimum from 390 to 750 nm, and its place is only rough.", "The lowest plasmon is taken as the first energy at which ε₁ rises through zero with an ε₂ under 2, or under 5 if that zero is sharp. The strongest peak of energy loss can lie far higher. Over 8 eV ε₁ often grazes zero, so the plasmon can be many eV wide, and another zero could have counted. Its energy hasn't been tested against measurement."], "structure": {"cell": {"a": 5.743}, "sites": [["Li", "4a", 0, 0, 0], ["Rh", "8c", 0.25, 0.25, 0.25], ["Si", "4b", 0.5, 0.5, 0.5]], "relaxed_in": "r²SCAN", "starting_structure": "a calculated one from the Materials Project"}, "values": {"unscreened_plasma_energy_of_free_electrons_eV": 6.72, "lowest_plasmon_eV": 21.65, "interband_onset_eV": null, "reflectance_percent": {"450 nm": 48, "550 nm": 49, "633 nm": 51, "650 nm": 51}, "permittivity_at_633_nm": {"ε1": -0.87, "ε2": 16}, "dip_in_reflectance": {"wavelength_nm": 470, "reflectance_percent": 47}, "interband_ε2": {"0.5 eV": 17, "0.75 eV": 12, "1 eV": 13, "1.25 eV": 12, "1.5 eV": 12, "2 eV": 15, "3 eV": 10, "5 eV": 7.3}, "plasmonic_quality_−ε1/ε2_at_633_nm": 0.06, "colour_CIELAB": {"L*": 76, "a*": 1, "b*": 1, "C*": 2}, "sunlight_absorbed_by_an_opaque_piece_percent": 40, "daylight_through_a_10_nm_film_percent": 30, "absorption_of_a_small_sphere_in_water_um2_per_um3": {"400 to 700 nm": 19, "700 to 1350 nm": 7.8}, "mean_interband_ε2_from_800_to_2500_nm": 13}, "ground_state": {"method": "r²SCAN", "program": "dft", "energy_above_hull_meV_per_atom": 0, "magnetic_order": "none"}, "notes_on_the_results": {"notes": ["The mean ε₁ first rises through zero at 3.19 eV, but with an ε₂ of 8.1 that is too damped to count as a plasmon. The lowest zero that is sharp, or has little loss, is the plasmon at 21.65 eV.", "Up to 8 eV, the mean ε₂ of the transitions between bands has local peaks of 15 at 2.0 eV and 11 at 3.6 eV. It is already over 1 at 0.3 eV, the lowest energy that is looked at, so no onset is given. A clear window, in which it stays under 1 just above the plasmon, is looked for only where the plasmon lies under 5 eV.", "Between 0.5 and 5 eV, a small sphere of it in water absorbs with its most prominent peak at 3.12 eV, where its cross-section for each volume is 37 μm² per μm³ and ε is −1.1 + 8.5i. By 5 eV that cross-section has risen further, to 63. The sphere's plasmon needs ε₁ near −3.5 and a small ε₂."]}, "run_times": {"this_property": ["r²SCAN single point with independent-particle optics (4 atoms, 11×11×11 k-mesh, 48 bands, k·p interpolation between the k-points): 35 s on 4 vCPUs (Intel Xeon)."]}}